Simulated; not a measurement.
{"formula": "Pd2Si", "space_group": "P-62m", "property": "sound speeds, the Debye temperature, and rough estimates of the thermal conductivity", "method": {"name": "Christoffel's equation for sound, starting from the crystal as relaxed in BLYP", "program": "dft", "run_in": "BLYP", "by_quantity": ["Debye temperature, longitudinal speed of sound, transverse speed of sound: BLYP, from the elastic constants"], "in_general": "The elastic constants, from strained cells in the ground state's own method, give the speeds and the Debye temperature. Cahill's model gives the conductivity of a glass, and Slack's formula a rough one for the crystal, with no scattering calculated and the anharmonicity guessed from Poisson's ratio. In our test on 51 measured crystals, with r²SCAN's elastic constants, Slack's was typically off by a factor of 2.6, either way. The ground state's own program gives the stresses. Our own scripts fit the elastic constants to them, and apply the published formulas."}, "caution": "Some of these results are doubtful; see the notes after them.", "values": {"longitudinal_sound_speed_of_a_polycrystal_in_km/s": 4.37, "shear_sound_speed_of_a_polycrystal_in_km/s": 1.55, "Debye_mean_of_the_sound_speeds_in_km/s": 1.47, "highest_sound_speed_in_any_direction_in_km/s": 4.84, "lowest_sound_speed_in_any_direction_in_km/s": 0.68, "acoustic_impedance_of_a_polycrystal_in_MRayl": 38.0, "Debye_temperature_from_the_elastic_constants_in_K": 176, "least_lattice_thermal_conductivity_at_300_K_by_Cahill's_model_in_W/(m_K)": 0.62, "lattice_thermal_conductivity_at_300_K_by_Slack's_formula_in_W/(m_K)": null}, "structure": {"cell": {"a": 6.6, "c": 3.655}, "sites": [["Pd", "3f", 0.391, 0, 0], ["Pd", "3g", 0.7324, 0, 0.5], ["Si", "1a", 0, 0, 0], ["Si", "2d", "1/3", "2/3", 0.5]], "relaxed_in": "BLYP", "starting_structure": "a measured one from the Crystallography Open Database"}, "notes_on_the_results": {"notes": ["Sound, from the elastic constants by the DFT code's BLYP: in a polycrystal 4.37 km/s lengthwise and 1.55 in shear, from a bulk modulus of 138 GPa, a shear modulus of 20.9 GPa and a density of 8.71 g/cm³. Its acoustic impedance is 38.0 MRayl.", "The three waves' speeds in km/s are 4.32, 2.76 and 0.68 along a; 4.17, 2.76 and 2.76 along c. Over all directions they range from 0.68 to 4.84.", "Debye temperature: 176 K, from a mean speed of 1.47 km/s, which is over the single crystal's directions and weights the slowest waves most.", "Cahill's model gives 0.62 W/(m K) at 300 K for the conductivity that its lattice would have as a glass, which is roughly the least that it could have.", "In BLYP it is a metal, whose electrons carry and scatter heat, so Slack's estimate is left out.", "A strain moves atoms by up to 0.08 Å, so a constant may depend on the strain's size."]}, "run_times": {"this_calculation": ["BLYP relaxation in a fixed cell for the elastic constants, 5 runs (9 atoms, 2,299 k-points): from 15 s (4 steps) to 3.4 min (6 steps) on 16 vCPUs, summing to 5.8 min.", "BLYP single point for the elastic constants (9 atoms, 2,299 k-points): 28 s on 4 vCPUs (Intel Xeon).", "Together these used 94 vCPU-minutes."]}}